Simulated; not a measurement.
{"formula": "Ti2Cu2In", "space_group": "P4/mbm", "property": "Bader charges", "method": {"name": "r²SCAN, with Bader's analysis of the density", "program": "our DFT code", "known_error": "In our tests on over 100 crystals, our DFT code's and VASP's mean charges of an element differed by 0.01 e in the median, and by about 0.3 e at most, in perchlorates, where our DFT code's match a calculation with all the electrons."}, "notes": ["A Bader charge is not an oxidation state: in a salt it's usually smaller, and in an alloy it also counts how the atoms share the space.", "Our own script averages the atoms' charges, and gives any maximum of the density on a bond between two like atoms of a non-metal or metalloid to those atoms.", "Electrons between the atoms, as in an electride, count as an atom's unless the density has a maximum there.", "The remaining notes are on the crystal's structure and ground state.", "r²SCAN can give a metal moments that are too large, or that the real one lacks, and can choose the wrong order."], "structure": {"cell": {"a": 7.007, "c": 3.175}, "sites": [["Ti", "4g", 0.1665, 0.6665, 0], ["Cu", "4h", 0.3751, 0.8751, 0.5], ["In", "2b", 0, 0, 0.5]], "relaxed_in": "r²SCAN", "starting_structure": "a calculated one from the Alexandria database"}, "values": {"mean_charges_e": {"Ti": 1.29, "Cu": -1.1, "In": -0.39}, "mean_basin_volumes_Å3": {"Ti": 11.3, "Cu": 16.9, "In": 21.7}}, "ground_state": {"method": "r²SCAN", "program": "our DFT code", "energy_above_hull_meV_per_atom": 34, "magnetic_order": "antiferromagnetic"}, "notes_on_the_results": {"notes": ["The remaining notes are on the crystal's structure and ground state.", "The crystal lies 34 meV per atom above another structure of this formula, one built by analogy with a form of Zr₂Cu₂In, in space group P4_2/mnm."]}, "run_times": {"this_property": ["Our DFT code, r²SCAN single point with Bader charges (20 atoms, 288 k-points, spin-polarised): 2.6 min on 16 vCPUs (AMD EPYC)."]}}